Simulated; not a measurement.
{"formula": "GaAl3O6", "space_group": "P-1", "property": "point defect", "of": {"defect": "Al vacancy", "site": ["Al", "2i", 0.3173, 0.0799, 0.6822]}, "method": {"name": "r²SCAN supercell at one k-point, searched from several starting structures in PBEsol, corrected for its size, and set against HSE06's band edges, with the energies of the states that are stable or nearly so from a larger supercell of 240 atoms", "program": "VASP 6.6.1, with our DFT code for the band edges and the permittivity, and pydefect 0.10.1 for the correction", "known_error": "This sort of defect wasn't checked systematically, but donors' levels deeper than 0.1 eV were 0.4 eV from measured ones on average, and anion vacancies' 0.6 eV, and localised holes were up to 0.8 eV too deep; formation energies were 0.5 eV off for Schottky and Frenkel pairs, nearly all in halides, and a like calculation of neutral oxygen vacancies was 0.8 eV off; those tests had no larger supercell."}, "notes": ["The remaining notes are on the crystal's structure and ground state.", "The gap in r²SCAN is typically 20 to 30% too narrow, by our tests."], "caution": "Some of these results are doubtful; see the notes after them.", "values": {"host_band_gap_eV": 5.76, "stable_charges": null, "transition_levels": [{"charges": "-1/-2", "above_valence_band_eV": null, "below_conduction_band_eV": null}, {"charges": "-2/-3", "above_valence_band_eV": 2.92, "below_conduction_band_eV": 2.84, "kind": "hole localised at the defect"}], "formation_energy_with_fermi_level_at_valence_band_top_eV": {"+2": 4.92, "+1": 5.76, "-1": null, "-2": 9.59, "-3": 12.51}, "formation_energy_with_fermi_level_in_mid_gap_eV": 3.83, "growth_for_these_energies": {"favours_the_defect": "most", "chemical_potentials_from_elements_at_0_K_eV": {"Al": -6.62}, "in_equilibrium_with": ["the phases into which the crystal would decompose, in its place", "O₂ gas at 1000 K and 1 bar", "solid Al₂O₃ from the Materials Project"]}, "opposite_growth": {"chemical_potentials_from_elements_at_0_K_eV": {"Al": -3.23}, "in_equilibrium_with": ["the phases into which the crystal would decompose, in its place", "solid Al₂O₃ from the Materials Project", "solid Ga₂O₃ from the Materials Project", "solid GaO from our own calculations"], "adds_to_formation_energy_eV": 3.39}, "unpaired_electrons": {"-2": 1, "-3": 0}, "capture_of_a_carrier": {"charge_before": -2, "captures": "electron", "zero_phonon_line_eV": 2.84, "relaxation_energy_eV": 1.24, "mean_phonon_energy_meV": 73, "huang_rhys_factor": 17.1, "classical_barrier_to_nonradiative_capture_eV": 0.51, "emission_peak_if_radiative_eV": 1.59, "emission_width_at_300_K_eV": 0.75}}, "structure": {"cell": {"a": 5.67, "b": 5.864, "c": 6.13, "alpha": 76.17, "beta": 76.28, "gamma": 89.99}, "sites": [["Ga", "2i", 0.2041, 0.2051, 0.181], ["Al", "2i", 0.2035, 0.7043, 0.1822], ["Al", "2i", 0.3173, 0.0799, 0.6822], ["Al", "2i", 0.3179, 0.579, 0.6813], ["O", "2i", 0.1093, 0.3299, 0.6803], ["O", "2i", 0.1165, 0.8329, 0.6678], ["O", "2i", 0.2577, 0.5078, 0.003], ["O", "2i", 0.2586, 0.9907, 0.0034], ["O", "2i", 0.433, 0.6613, 0.3453], ["O", "2i", 0.4389, 0.1643, 0.3518]], "relaxed_in": "r²SCAN", "starting_structure": "an ordered model of a disordered alloy, made by putting other elements into a structure from the Materials Project or the Crystallography Open Database and relaxing it with the learned potential PET-OMat"}, "ground_state": {"method": "r²SCAN", "program": "our DFT code", "energy_above_hull_meV_per_atom": 12, "magnetic_order": "none"}, "notes_on_the_results": {"notes": ["Charges from +3 to −3 were calculated, in a supercell of 120 atoms whose images lie 10.2 Å apart. There, at one mean-value k-point, away from Γ, VASP relaxed 191 defect structures with PBEsol, and then, with r²SCAN, the best at each charge that the defect held. A relaxation stops, often at its first step in the second functional, once it is predicted to gain under 4 meV more in the first or 8 meV in the second, and that gain is counted. One that runs out of steps may have up to 50 meV left. The size correction (after Kumagai and Oba) uses a static permittivity of 8.2 to 9.6 by axis. Each of three sites of Al had its own search through the charges. The numbers here are for the site Al2, on which the defect costs least in r²SCAN, to within 0.1 eV, in mid-gap.", "Aligned by the mean electrostatic potential, HSE06's valence-band top lies 0.90 eV below r²SCAN's, and its conduction-band bottom 0.22 eV above r²SCAN's, whose gap is 4.64 eV with the supercell's settings. Unless it is said below, a deep level stays put while those edges move, so its depth changes by that edge's shift.", "With r²SCAN, VASP also relaxed the states that are stable or nearly so in a larger supercell, of 240 atoms whose images lie 14.1 Å apart, and corrected them likewise. That changed their energies by +0.08 eV at +2, +0.10 eV at +1, −0.02 eV at −2 with the hole trapped and −0.05 eV at −3. The results include those changes, while the structures, the relaxation that follows a capture and any other state's energy are the first cell's. Counting from the valence-band top, the first cell alone gave (+2/+1) at 0.82 eV; (+1/−2) unsettled at 1.32 eV; (−2/−3) at 2.95 eV. Not all of that is settled.", "At the level (−2/−3) the hole is localised on a single O (one with 1 Al and 1 Ga neighbours). Its energy is taken from the orbital that it empties, in the distorted cell with that orbital filled, since r²SCAN would spread it out, and moves with the valence-band top from r²SCAN to HSE06.", "At a charge of −3, its 6 nearest O (at first 1.86 to 2.03 Å away) move by up to 0.4 Å outwards. At a charge of +1, one O atom nearby moves 1.8 Å, into the empty site, and then has 2 O at 1.47 to 1.49 Å. At a charge of +2, with one unpaired electron and 67% of the atoms' spin on one O, one O atom nearby moves 1.8 Å, into the empty site, and then has 2 O at 1.47 Å. At a charge of −2 the defect has the localised hole. 81% of its orbital is on one O. The O's bond to Ga, of 1.79 Å, lengthens by 0.07 Å, and its bond to Al, of 1.81 Å, lengthens by 0.10 Å.", "These energies put the crystal 12 meV per atom above its competing phases of other formulas, which is within the functional's error, so it is taken as level with them, which narrows the chemical potentials' range or fixes them.", "At a charge of −2 the defect can capture an electron from the conduction-band bottom, which frees 2.84 eV. The atoms then move, by 2.9 amu^½ Å in mass-weighted distance, and give 1.24 eV to phonons, so the emission peaks at 1.59 eV. Of that relaxation, 0.41 eV is the correction for the cell's size, mostly for the ions' polarisation beyond it. The motion and its forces are only those within the cell. By the forces that set off that motion, the phonons' mean energy is 73 meV, and so the Huang–Rhys factor is 17. That makes the band 0.71 eV wide at half its height in the cold, and 0.75 eV at 300 K. The two states' parabolas cross 0.51 eV up, which is the classical barrier to capture without light. Any error in HSE06's gap passes into these energies. Stiff modes rule the phonons' mean energy, so the Huang–Rhys factor is a lower bound. In our tests in GaN, this method's emission peaks were 0.15 to 0.9 eV too low.", "At a charge of +3 and −1 at least one starting structure didn't settle, or rearranged the whole cell, and is left out. At a charge of −1 or above, the vacancy's holes can bond the anions around it in many ways. So further starting structures brought those anions together, or moved one towards the empty site. The most promising new structures, if any, were also relaxed in r²SCAN, and count where it finds them clearly lower. A still lower one isn't ruled out.", "The levels on the other sites are only for information, and are from r²SCAN's energies in the first supercell, counted from HSE06's valence-band top. On Al3 it costs 0.09 eV more in mid-gap, and has (+1/−2) unsettled at 1.28 eV; (−2/−3) at 2.97 eV, though that isn't settled. On Al1 it costs 0.63 eV more in mid-gap, and has (+3/+2) at 0.17 eV; (+2/+1) at 0.97 eV; (+1/0) at 1.12 eV; (0/−1) at 1.87 eV; (−1/−2) at 2.34 eV; (−2/−3) at 3.06 eV. On Al3 the levels aren't settled, since at a charge of −1 a run didn't finish or didn't settle. So a lower state on another site may have been missed.", "These further numbers aren't settled. States at a charge of 0 and −1 aren't counted, since this method can't put a further, loosely held hole on the same footing as the trapped first one. If they are counted, then by r²SCAN's own states, at +3, +2, +1, 0, −1, −2 and −3, without the trapped one, (+1/0) lies 1.04 eV above the valence-band top, (0/−1) lies 1.39 eV above the valence-band top and (−1/−2) lies 1.94 eV above the valence-band top.", "With the Fermi level at the valence-band top, Ga on Al's site and a distant vacancy of Ga together cost 1.8 eV less, so there this vacancy may turn into such a pair. By this method a hole also traps itself in the perfect crystal, by 0.67 eV, so no more than the rest of its depth binds it to the defect. Whether a charge more positive than −1 is stable isn't known, since that turns on an energy that this method can't give.", "These numbers aren't settled, and are only for information. The charges that came out stable are +2, +1, −2 and −3. With the Fermi level at the valence-band top, the formation energy came out at 9.34 eV or less at a charge of −1. A bound isn't a run's energy, but that of the next charge with a weakly bound carrier added. Counted from the valence-band top, the runs put the level (+2/+1) at 0.84 eV and the level (+1/−2) at 1.27 eV.", "O₂ is taken as no richer than at 1000 K and 1 bar, and all else is at 0 K. With the Fermi level less than 1.59 eV below the conduction-band bottom its energy is below zero, so it would form until it had pushed the Fermi level back.", "The size correction reaches 2.4 eV in the first supercell, so the energy at a charge of −3 is less sure. Only the nearest neighbours are listed, so longer bonds may be left out. An element's sites are numbered in the order in which the structure lists them. HSE06 often makes so wide a gap too narrow, by a few tenths of an eV or, in the widest, by over 2 eV, so levels may lie further from one edge or both than is given, and one just inside the true gap may be missed. The edges' error also passes into the formation energies of charged states, and of those with a shallow or localised carrier."]}, "run_times": {"this_property": ["Our DFT code, r²SCAN single point (20 atoms, 48 k-points): 9 s on 4 vCPUs (Intel Xeon 6975P-C).", "Our DFT code, HSE06 single point with band energies (20 atoms, 36 k-points, bands at 6 k-points): 82 s on 16 vCPUs (AMD EPYC).", "Our DFT code, r²SCAN single point with band energies (20 atoms, 100 k-points, bands at 4 k-points): 10 s on 4 vCPUs (AMD EPYC 9R45).", "Our DFT code, r²SCAN DFPT Γ-point phonons, permittivity and Born charges with their ground state (20 atoms, 48 k-points, further k-points of its own for the field's response): 4 s on one H100 GPU.", "pydefect, finite-size charge corrections, 222 runs: 2 to 8 s each on 4 vCPUs, summing to 10 min.", "Its runs, timed or not, include those on the perfect crystal, and any on an element, but not those behind its hull of competing phases."]}}